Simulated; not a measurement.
{"fragment": "N2", "formula": "N2", "covered_by": "acac*, 4 in the cell, or 2.3 a nm²", "abbreviations": {"acac": "acetylacetonate, C5H7O2"}, "face": "Mo(110)", "about": "Part of a network of reactions for the thermal atomic layer deposition of Mo on itself. The slab was cut from the crystal at rev-vdW-DF2's lattice (a = 3.149 Å), and is 6.7 Å thick, with its lowest 50% of atoms held. In rev-vdW-DF2's tests of this slab with Cl, CO and an adatom, a finer k-mesh than the energies' moved an energy of adsorption by up to 0.03 eV (1.5%), a wider cell (where the site was the same) by 0.02 eV (0.8%), and more held layers by 0.02 eV (0.9%), where the percentages are of those energies' mean size. ", "method": "Plane-wave PAW DFT in our DFT code. rev-vdW-DF2 made the structures and vibrations, from starts that learned potentials proposed, and r²SCAN+rVV10, optB88-vdW and RPBE are single points on those structures. optB88-vdW is close kin to rev-vdW-DF2, so their agreement shows little. RPBE has no dispersion, so it binds large fragments too weakly, to the slab and to each other. A star marks what is adsorbed. Energies are electronic, with no zero-point energy unless they say so. PET-MAD ran with D3 dispersion. The slab is Mo100, with its lowest 50 atoms held, in a cell of 1.75 nm² by 25 Å, with a dipole correction. Its k-mesh is 2×2 shifted for structures and 3×3 for energies, which are extrapolated from a Gaussian smearing of 0.2 eV. Each energy had a search for lower electronic states. rev-vdW-DF2's also tested for a magnet, and the other methods have spin only where it found one. In a bond or a structure the slab's atoms are marked (s) and the layer's (l), and z is from the slab's highest atom under the layer alone. Atoms count as bonded within 1.22 times the sum of their covalent radii plus 0.1 Å, and hollows of different stacking aren't told apart. Wavenumbers are with the slab held still, so by the reduced mass the stretch of a bond to one of its atoms is too low, by up to about half where that atom is much the lighter. The layer is held still too, so the stretch of a heavy atom's bond to one of its light atoms can be several times too low. The layer's copies are spectators, and whatever the equation names is added to them. Every structure has that same count, which stay whole on the slab but are arranged anew, and its energy is taken against the layer alone, as its own search arranged it, which needn't be the lowest way. What is added can squeeze the spectators into the rest of a small cell, which can cost more than on a wide face at this coverage. Only a metal atom that is added, bare or in a complex, may bond to spectators, and not if one of its ligands is their like. Any other bond to one counts as another species, and so as another step. Whether such a layer would form, or last at a process's temperature, isn't tested here.", "the_layer_alone_in_rev-vdW-DF2": {"copies_by_their_bonds": {"C to 1 Mo (×2); C to 2 Mo; O to 2 Mo (×2)": 3, "C to 2 Mo (×3); O to 2 Mo; O to 3 Mo": 1}}, "known_errors": ["Against 9 binding energies of H, O and small molecules on Ru, Rh and Ir, derived from measurements, the mean absolute error was 0.33 eV (29% of the mean size) in rev-vdW-DF2, 0.49 (43%) in r²SCAN+rVV10, 0.33 (29%) in optB88-vdW and 0.29 (25%) in RPBE. In rev-vdW-DF2, all of them were too strong. RPBE's error is mostly that of NH₃ and two alkanes, which it binds too weakly or not at all. In rev-vdW-DF2, 7 differences between them of over 0.2 eV (0.61 on average) were 25% off, and 100% had the right sign. So rev-vdW-DF2 missed our pass mark (0.2 eV and 25%, with differences under 50% off and 85% right in sign). Trends between faces are barely tested. No measured case had a halogen, a precursor or a large ligand, or was on Mo or a compound.", "That check is of clean faces. Among spectators only two values were checked, water's binding among O on Ru and CO's barrier to burning among O on Rh (with 0.44 of a layer, against the measured 0.5), and the mean absolute error was 0.18 eV (20% of the mean size) in rev-vdW-DF2, 0.33 (37%) in r²SCAN+rVV10, 0.18 (21%) in optB88-vdW and 0.27 (30%) in RPBE. These are too few for a pass.", "A lower arrangement may exist. A fragment that is no step's reactant has seldom had such a start.", "Of 161 random states and tops on covered faces, a search twice as long from another seed found one lower by over 0.1 eV for 29 (18%), by 1.12 eV at most, and only a higher one for 25. It found one for 1 of the 2 that had none.", "In 14 random cases with no spin in the narrower cells, VASP's r²SCAN+rVV10 gave the saddles' heights over their two ends within 0.008 eV of this program's on average (1.0% of their mean size), and 0.04 eV at worst."], "search": "The learned potential PET-MAD relaxed 73 starts, and then 32 changes to the lowest. Some were set aside, as it bonded to a spectator (1 start). Another learned potential relaxed the lowest again. DFT relaxed 4 of the proposed structures.", "reaction": "N2(g) → N2*", "its_energy_eV": {"covered": {"rev-vdW-DF2": -1.25, "r²SCAN+rVV10": -1.5, "optB88-vdW": -1.11, "RPBE": -0.28, "range": "1.22 eV, 118% of their mean size (0.39 eV without RPBE)", "signs": "agree"}, "clean": {"rev-vdW-DF2": -1.61, "r²SCAN+rVV10": -1.8, "optB88-vdW": -1.5, "RPBE": -0.78}}, "rise_from_the_clean_face_eV": {"rev-vdW-DF2": 0.36, "r²SCAN+rVV10": 0.3, "optB88-vdW": 0.39, "RPBE": 0.49, "range": "0.19 eV, 49% of their mean size (0.09 eV without RPBE)", "signs": "agree"}, "in_rev-vdW-DF2": {"bonded": "N to 3 Mo (×2)", "bonded_on_the_clean_face": "N to 3 Mo (×2)", "bonds_to_the_slab_Å": {"N1–Mo(s)": [2.02, 2.2, 2.26], "N2–Mo(s)": [2.13, 2.17, 2.23]}, "own_bonds_Å": {"N1–N2": 1.32}, "bader_charge_e": -1.43, "bader_charges_e": {"N1": -0.73, "N2": -0.7}, "work_function_eV": {"the_layer_alone": 3.74, "with_it": 3.72}, "wavenumbers_cm-1": "227 251 302 324 404 1089", "to_the_nearest_spectators_Å": ["N2–O(l) 2.93", "N1–H(l) 2.97", "N1–H(l) 3.52"], "structure_Å": "N1 0.00 0.00 1.23; N2 1.11 -0.71 1.29; Mo(s) 1.61 0.89 -0.10; Mo(s) -0.32 -1.72 -0.09; Mo(s) -1.17 1.00 -0.08; Mo(s) 2.45 -1.75 -0.01; O(l) 3.01 -2.91 1.64; H(l) -2.18 -1.02 2.97; H(l) 0.17 2.71 3.46"}, "notes": ["Some of the clean face's values are from a cell of another width."], "run_times": ["a search for a fragment's layers with the learned potential PET-MAD (212 atoms): 4,289 s on 16 vCPUs (AMD EPYC).", "anneals by molecular dynamics, and relaxations with a learned potential, and not DFT (156 atoms): 136 s on one shared H100.", "relaxations with a learned potential, and not DFT, 2 runs (156 to 158 atoms): 2 to 3 s each on one shared H100.", "rev-vdW-DF2 relaxation of a slab in our DFT code, 9 runs (156 to 158 atoms): 351 to 811 s each on 16 vCPUs (AMD EPYC, Intel Xeon).", "a run of our DFT code that needed more memory, 3 runs (156 to 158 atoms): 304 to 571 s each on 16 vCPUs (AMD EPYC, Intel Xeon).", "rev-vdW-DF2 single point on a slab in our DFT code, with a search for lower electronic states, 3 runs (156 to 158 atoms): 298 to 485 s each on 32 vCPUs (AMD EPYC).", "a search for a fragment's poses with the learned potential PET-MAD (102 atoms): 215 s on 16 vCPUs (Intel Xeon).", "a search for a fragment's poses among spectators with the learned potential PET-MAD (158 atoms): 793 s on 16 vCPUs (Intel Xeon).", "r²SCAN+rVV10 single point on a slab in our DFT code, with a search for lower electronic states, 2 runs (156 to 158 atoms): 420 to 707 s each on 16 vCPUs (AMD EPYC, Intel Xeon).", "optB88-vdW single point on a slab in our DFT code, with a search for lower electronic states, 2 runs (156 to 158 atoms): 179 to 243 s each on 16 vCPUs (AMD EPYC, Intel Xeon).", "RPBE single point on a slab in our DFT code, with a search for lower electronic states, 2 runs (156 to 158 atoms): 149 to 199 s each on 16 vCPUs (AMD EPYC, Intel Xeon).", "rev-vdW-DF2 single point on a slab in our DFT code, with a search for lower electronic states (156 atoms): 78 s on 16 vCPUs (AMD EPYC).", "rev-vdW-DF2 force constants of an adsorbate by finite differences in our DFT code (158 atoms): 459 s on 16 vCPUs (AMD EPYC)."]}